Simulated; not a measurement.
{"formula": "SrLaRh", "space_group": "P3m1", "property": "electric field gradients and quadrupole couplings", "method": {"name": "r²SCAN+rVV10", "program": "dft", "known_error": "In our tests on 74 crystals, 83 quadrupole couplings of various elements lay typically 10% from the measured ones, and within 25% four times in five, though small ones can be far off."}, "notes": ["The gradients are for atoms at rest. Vzz is the tensor's principal value of largest size. A coupling is the size of eQVzz/h, for the isotope's tabulated quadrupole moment Q (Stone, IAEA, INDC(NDS)-0833, 2021)."], "caution": "Some of these results are doubtful; see the notes after them.", "structure": {"cell": {"a": 4.165, "c": 6.937}, "sites": [["Sr", "1a", 0, 0, 0], ["La", "1b", "1/3", "2/3", 0.4667], ["Rh", "1c", "2/3", "1/3", 0.2738]], "relaxed_in": "r²SCAN+rVV10", "starting_structure": "a calculated one from the Alexandria database"}, "values": {"sites": {"Sr": {"Vzz_1e21_V_per_m2": -0.22, "asymmetry": 0.0, "isotope": "87Sr", "quadrupole_coupling_size_MHz": 1.59, "highest_NQR_line_MHz": 0.265}, "La": {"Vzz_1e21_V_per_m2": 0.85, "asymmetry": 0.0, "Vzz_axis": "along c", "isotope": "139La", "quadrupole_coupling_size_MHz": 4.26, "highest_NQR_line_MHz": 0.912}, "Rh": {"Vzz_1e21_V_per_m2": -1.45, "asymmetry": 0.0}}}, "ground_state": {"method": "r²SCAN+rVV10", "program": "dft", "energy_above_hull_meV_per_atom": 129, "magnetic_order": "none"}, "notes_on_the_results": {"notes": ["At Sr and Rh, a coarser mesh of k-points may change the gradient by up to a quarter, or by 0.04 × 10²¹ V/m² where it is small."]}, "run_times": {"this_property": ["r²SCAN+rVV10 single point with electric field gradients, 2 runs (3 atoms): 8 s (4,500 k-points) and 14 s (11,664 k-points) on 16 vCPUs (AMD EPYC)."]}}